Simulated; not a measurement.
{"series": "Ru(chd)(CO)* → Ru(chd)* + CO* (chd is 1,3-cyclohexadiene, C6H8), on the clean faces of conductors", "what_changes": "the face", "about": "These values are gathered from the members' own records, and the series may have further members that aren't given here. A pair of members is compared in the methods that have both. The methods disagree on it if two put it in opposite orders, each by more than any stated margin, and it's otherwise too close to tell if one is within that margin. Signs are counted likewise. A percentage is null where the mean size is within the margin. Agreement between methods doesn't show that they're right.", "quantities": [{"quantity": "the reaction's energy, in eV", "methods_and_checks": ["Plane-wave PAW DFT. rev-vdW-DF2 made the structures and vibrations, from starts that learned potentials proposed, and r²SCAN+rVV10, optB88-vdW and RPBE are single points on those structures. optB88-vdW is close kin to rev-vdW-DF2, so their agreement shows little, and RPBE has no dispersion, so it binds large fragments too weakly. A star marks what is adsorbed. Each fragment is alone in its cell on a clean face, where a film that grows is crowded and rough. Energies are electronic, with no zero-point energy unless they say so. Against 9 binding energies of H, O and small molecules on Ru, Rh and Ir, derived from measurements, the mean absolute error was 0.33 eV (29% of the mean size) in rev-vdW-DF2, 0.49 (43%) in r²SCAN+rVV10, 0.33 (29%) in optB88-vdW and 0.29 (25%) in RPBE. In rev-vdW-DF2, all of them were too strong. RPBE's error is mostly that of NH₃ and two alkanes, which it binds too weakly or not at all. In rev-vdW-DF2, 7 differences between them of over 0.2 eV (0.61 on average) were 25% off, and 100% had the right sign. So rev-vdW-DF2 missed our pass mark (0.2 eV and 25%, with differences under 50% off and 85% right in sign). Trends between faces are barely tested. No measured case had a halogen, a precursor or a large ligand, or was on Mo or a compound. In all 26 whole reactions that were checked against tabulated enthalpies (of metal halides, carbonyls and RuO₄), all four methods put the way from the gaseous precursor to the film too far uphill, by a mean 1.6 to 1.9 eV a molecule (47% to 57% of the mean size). Their spread doesn't show this error, and how it's shared among the steps is unknown."], "members": [{"member": "CsCl-type RuSi(110)", "rev-vdW-DF2": 0.18, "r²SCAN+rVV10": 0.17, "optB88-vdW": 0.14, "RPBE": 0.01}, {"member": "Ru(0001)", "note": "Ru(chd)(CO)* has a ring that lies on the slab, and holds its Ru by only one carbon, so it's well on the way to splitting.", "rev-vdW-DF2": 0.06, "r²SCAN+rVV10": 0.17, "optB88-vdW": -0.14, "RPBE": -0.87}, {"member": "Ru(10-11)", "note": "Ru(chd)(CO)* has a ring that lies on the slab, and holds its Ru by only one carbon, so it's well on the way to splitting. Ru(chd)* has a ring that lies on the slab, and holds its Ru by only one carbon, so it's well on the way to splitting.", "rev-vdW-DF2": 0.14, "r²SCAN+rVV10": 0.23, "optB88-vdW": 0.01, "RPBE": -0.16}, {"member": "Ru(10-15)", "note": "Ru(chd)(CO)* has a ring that lies on the slab, and holds its Ru by only one carbon, so it's well on the way to splitting.", "rev-vdW-DF2": -0.37, "r²SCAN+rVV10": -0.43, "optB88-vdW": -0.32, "RPBE": -0.19}, {"member": "RuAl(100)", "rev-vdW-DF2": 1.18, "r²SCAN+rVV10": 1.32, "optB88-vdW": 1.08, "RPBE": 0.94}, {"member": "RuAl(110)", "rev-vdW-DF2": -0.11, "r²SCAN+rVV10": 0.01, "optB88-vdW": -0.21, "RPBE": -0.42}], "agreement": {"margin": 0.05, "all methods but RPBE": {"on_each_member's_sign": {"agree": 3, "disagree": 1, "too_close_to_tell": 2}, "on_each_pair's_order": {"agree": 13, "disagree": 1, "too_close_to_tell": 1}}, "all methods": {"on_each_member's_sign": {"agree": 2, "disagree": 2, "too_close_to_tell": 2}, "on_each_pair's_order": {"agree": 9, "disagree": 4, "too_close_to_tell": 2}}, "r²SCAN+rVV10 against rev-vdW-DF2": {"on_each_member's_sign": {"agree": 5, "disagree": 0, "too_close_to_tell": 1}, "on_each_pair's_order": {"agree": 13, "disagree": 0, "too_close_to_tell": 2}, "mean_difference": 0.065, "mean_absolute_difference_as_percent_of_the_mean_size": 26.0, "mean_absolute_difference_in_changes_between_members_as_percent_of_their_mean_size": 16.2}, "optB88-vdW against rev-vdW-DF2": {"on_each_member's_sign": {"agree": 4, "disagree": 1, "too_close_to_tell": 1}, "on_each_pair's_order": {"agree": 14, "disagree": 0, "too_close_to_tell": 1}, "mean_difference": -0.0867, "mean_absolute_difference_as_percent_of_the_mean_size": 30.4, "mean_absolute_difference_in_changes_between_members_as_percent_of_their_mean_size": 17.5}, "RPBE against rev-vdW-DF2": {"on_each_member's_sign": {"agree": 3, "disagree": 2, "too_close_to_tell": 1}, "on_each_pair's_order": {"agree": 10, "disagree": 3, "too_close_to_tell": 2}, "mean_difference": -0.295, "mean_absolute_difference_as_percent_of_the_mean_size": 104.4, "mean_absolute_difference_in_changes_between_members_as_percent_of_their_mean_size": 69.3}}}, {"quantity": "the barrier, as the rise from the reactants to the highest of them, the top and the products, in eV", "methods_and_checks": ["Plane-wave PAW DFT. rev-vdW-DF2 made the structures and vibrations, from starts that learned potentials proposed, and r²SCAN+rVV10, optB88-vdW and RPBE are single points on those structures. optB88-vdW is close kin to rev-vdW-DF2, so their agreement shows little, and RPBE has no dispersion, so it binds large fragments too weakly. A star marks what is adsorbed. Each fragment is alone in its cell on a clean face, where a film that grows is crowded and rough. Energies are electronic, with no zero-point energy unless they say so. Against 15 barriers of small molecules on Ru, Rh, Ir and NiAl, derived from measurements (three are those of functionals that match molecular beams, one of them RPBE), the mean absolute error was 0.41 eV (46% of the mean size) in rev-vdW-DF2, 0.50 (55%) in r²SCAN+rVV10, 0.35 (39%) in optB88-vdW and 0.16 (18%) in RPBE. On average rev-vdW-DF2 put the 7 from the gas 0.56 eV (77%) too low, the 5 splittings on the surface 0.29 eV (31%) too low and the 3 recombinations 0.28 eV (22%) too high. In rev-vdW-DF2, 29 differences between them of over 0.2 eV (0.87 on average) were 58% off, and 86% had the right sign. So rev-vdW-DF2 missed our pass mark (0.2 eV and 25%, with differences under 50% off and 85% right in sign). RPBE met it. Trends between faces are barely tested. No measured case had a halogen, a precursor or a large ligand, or was on Mo or a silicide. In all 26 whole reactions that were checked against tabulated enthalpies (of metal halides, carbonyls and RuO₄), all four methods put the way from the gaseous precursor to the film too far uphill, by a mean 1.6 to 1.9 eV a molecule (47% to 57% of the mean size). Their spread doesn't show this error, and how it's shared among the steps is unknown."], "members": [{"member": "CsCl-type RuSi(110)", "rev-vdW-DF2": 0.64, "r²SCAN+rVV10": 0.72, "optB88-vdW": 0.58, "RPBE": 0.78}, {"member": "Ru(0001)", "note": "Ru(chd)(CO)* has a ring that lies on the slab, and holds its Ru by only one carbon, so it's well on the way to splitting.", "rev-vdW-DF2": 0.49, "r²SCAN+rVV10": 0.62, "optB88-vdW": 0.29, "RPBE": 0.0}, {"member": "Ru(10-11)", "note": "Ru(chd)(CO)* has a ring that lies on the slab, and holds its Ru by only one carbon, so it's well on the way to splitting. Ru(chd)* has a ring that lies on the slab, and holds its Ru by only one carbon, so it's well on the way to splitting. ", "r²SCAN+rVV10": 0.6, "optB88-vdW": 0.47, "RPBE": 0.36}, {"member": "Ru(10-15)", "note": "Ru(chd)(CO)* has a ring that lies on the slab, and holds its Ru by only one carbon, so it's well on the way to splitting.", "rev-vdW-DF2": 0.15, "r²SCAN+rVV10": 0.22, "optB88-vdW": 0.01, "RPBE": 0.0}, {"member": "RuAl(100)", "note": "On a rigid slab the saddle has no imaginary mode, so its lowest one is left out of the rates.", "rev-vdW-DF2": 1.6, "r²SCAN+rVV10": 1.76, "optB88-vdW": 1.55, "RPBE": 1.73}, {"member": "RuAl(110)", "rev-vdW-DF2": 0.38, "r²SCAN+rVV10": 0.45, "optB88-vdW": 0.31, "RPBE": 0.25}]}]}